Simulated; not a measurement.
{"title": "Na dissolved in IrSi", "series": ["Guests in IrSi, between the sites", "Guests in IrSi, on the Ir site", "Guests in IrSi, on the Si site", "Na in silicides, between the sites", "Na in silicides, on a metal's site", "Na in silicides, on a non-metal's site"], "method": "Plane-wave PAW DFT in our DFT code, in a neutral periodic cell of the ideal crystal, of fixed size, at 0 K, with no zero-point energy or spin–orbit coupling. The learned potential PET-OMat-S 1.0 proposed starting structures, and gives none of the values. r²SCAN relaxed them with quicker settings: a 2×2×2 k-mesh, a smearing of 0.2 eV, coarser grids, larger cores for a host's late metals, and plane waves that fade out around 390 eV. r²SCAN's energies are single points at those structures, on a 6×6×5 mesh (interpolated from a coarser one) with that cutoff at 570 eV and a search for lower electronic and magnetic states, and are extrapolated from a smearing of 0.1 eV to none. PBEsol, RPBE and optB86b-vdW gave single points on the coarse mesh, with spin only where r²SCAN has moments and with those structures stretched to each one's own lattice, and take r²SCAN's correction for the mesh.", "definitions": "A solution energy is that of putting one guest atom in the crystal, and is positive where that costs energy. The guest comes from body-centred cubic Na. A removed host atom goes to a reservoir at either of two limits. Each is where the host meets that pure element (face-centred cubic Ir; diamond-cubic Si) or, if that comes first, where the other element's vacancies cost nothing. Each method has its own limits, which are named as in r²SCAN. These are outer bounds, which ignore antisites, the host's other compounds and any that the guest would form. A relaxation volume is by how much the defect would swell the crystal at a fixed shape (which the bulk modulus also assumes), from the cell's pressure. The strain energy is roughly what that swelling would take off the solution energy, and hasn't been taken off. A route's highest saddle includes the making of any vacancy, and so is its activation energy in equilibrium, along its easiest direction. Routes and sites that aren't listed aren't compared, and may be lower.", "known_errors": "These solution energies haven't been checked against measurements. Interstitials' barriers in compounds haven't been checked against measurements. In compounds, activation energies were on average 51% off the measured ones, and 9 of 10 were too high. That misses our mark for the values. In tests, a final mesh 1.6 times as dense moved 9 solution energies by 0.03 eV on average (0.9% of their size, and 0.06 eV at most). Cells of twice the size moved 15 solution energies by 0.05 eV on average (1.4% of their size, and 0.19 eV at most). VASP in our DFT code's place moved 9 solution energies by 0.01 eV on average (0.3% of their size, and 0.03 eV at most).", "doubts": ["Some of these results are doubtful; see the notes after them."], "host": {"name": "IrSi", "structure": "MnP type", "space_group": "Pnma (62)", "r²SCAN lattice constants, Å": [5.54, 3.259, 6.265], "r²SCAN bulk modulus, GPa": 242, "supercell": "96 sites, at least 11.61 Å from their images", "formation energy, eV per atom": {"r²SCAN": -0.73, "PBEsol": -0.73, "RPBE": -0.66, "optB86b-vdW": -0.65}, "r²SCAN mean Bader charges, e": {"Ir": -1.32, "Si": 1.32}, "r²SCAN chemical potentials, in eV from the pure elements'": {"Ir-rich": {"Ir": 0.0, "Si": -1.46}, "Si-rich": {"Ir": -1.46, "Si": 0.0}}}, "sites": {"on the Ir site": {"solution energy, eV": {"against pure Ir": {"r²SCAN": 2.32, "PBEsol": 2.45, "RPBE": 2.38, "optB86b-vdW": 2.14}, "Ir-rich": {"r²SCAN": 2.32, "PBEsol": 2.45, "RPBE": 2.38, "optB86b-vdW": 2.14}, "Si-rich": {"r²SCAN": 0.85, "PBEsol": 1.0, "RPBE": 1.05, "optB86b-vdW": 0.84}}, "in r²SCAN": {"guest's nearest atoms' distances, Å": {"Si": [2.57, 2.59, 2.6, 2.64, 2.65], "Ir": [2.78, 2.82, 2.9, 2.91, 3.24, 3.24]}, "guest's Bader charge, e": 0.76, "guest's Bader volume, Å³": 6.5, "guest's moment, μB": 0.0, "relaxation volume, Å³": 6.5, "those distances in the perfect crystal, Å": {"Si": [2.4, 2.4, 2.44, 2.46, 2.56, 2.56], "Ir": [2.83, 2.83, 3.04, 3.04]}, "guest's distance from the site, Å": 0.19, "largest move of a host atom, Å": 0.31, "strain energy of the fixed cell, eV": 0.02, "atoms around the guest (x y z from it, Å)": "Si -1.95 0.00 -1.67; Si 1.81 1.72 -0.70; Si 1.80 -1.73 -0.71; Si -1.16 1.70 1.66; Si -1.16 -1.71 1.66; Ir 2.69 0.00 0.73; Ir -2.72 0.00 0.76; Si 1.22 0.00 2.60; Ir -0.06 1.67 -2.38; Ir -0.06 -1.67 -2.38; Ir -0.03 3.23 0.19; Ir -0.03 -3.24 0.19"}}, "on the Si site": {"solution energy, eV": {"against pure Si": {"r²SCAN": 3.6, "PBEsol": 3.85, "RPBE": 3.61, "optB86b-vdW": 3.51}, "Ir-rich": {"r²SCAN": 2.14, "PBEsol": 2.4, "RPBE": 2.28, "optB86b-vdW": 2.22}, "Si-rich": {"r²SCAN": 3.6, "PBEsol": 3.85, "RPBE": 3.61, "optB86b-vdW": 3.51}}, "agreement": "r²SCAN, PBEsol, RPBE and optB86b-vdW put its value against pure Si from 3.51 to 3.85 eV, a spread of 9% of r²SCAN's value.", "in r²SCAN": {"guest's nearest atoms' distances, Å": {"Ir": [2.64, 2.64, 2.64, 2.65, 2.65, 2.76], "Si": [2.79, 2.79, 3.24, 3.24, 3.33]}, "guest's Bader charge, e": 0.75, "guest's Bader volume, Å³": 6.6, "guest's moment, μB": 0.0, "relaxation volume, Å³": 6.1, "those distances in the perfect crystal, Å": {"Ir": [2.4, 2.4, 2.44, 2.46, 2.56, 2.56], "Si": [2.71, 2.71]}, "guest's distance from the site, Å": 0.18, "largest move of a host atom, Å": 0.29, "strain energy of the fixed cell, eV": 0.02, "atoms around the guest (x y z from it, Å)": "Ir -1.20 -1.87 1.43; Ir -1.21 1.87 1.43; Ir 1.76 0.00 -1.98; Ir 1.70 -1.87 0.81; Ir 1.70 1.87 0.81; Ir -1.13 0.00 -2.52; Si -2.12 1.58 -0.89; Si -2.12 -1.58 -0.89; Si -0.08 3.23 -0.17; Si -0.08 -3.23 -0.17; Si 2.58 0.00 2.10; Si -2.79 0.00 2.11; Si 0.65 -1.67 3.00; Si 0.65 1.67 3.00"}}, "added, as an interstitial": {"solution energy, eV": {"r²SCAN": 3.15, "PBEsol": 3.44, "RPBE": 3.13, "optB86b-vdW": 3.01}, "agreement": "r²SCAN, PBEsol, RPBE and optB86b-vdW put it from 3.01 to 3.44 eV, a spread of 14% of r²SCAN's value.", "in r²SCAN": {"form": "The guest is on a site of Ir, 0.18 Å from its centre. An atom of Ir (2.7 Å from the guest) lies off the sites, 2.24 Å from an atom of Si.", "guest's nearest atoms' distances, Å": {"Si": [2.61, 2.63, 2.64, 2.81, 2.82, 2.85], "Ir": [2.69, 2.86, 2.89, 2.93, 2.94]}, "guest's Bader charge, e": 0.77, "guest's Bader volume, Å³": 6.7, "guest's moment, μB": 0.0, "relaxation volume, Å³": 24.3, "atoms around the guest (x y z from it, Å)": "Si -1.93 0.00 -1.75; Si 1.88 1.69 -0.75; Si 1.88 -1.69 -0.75; Ir -0.99 0.00 2.50; Si -1.00 2.06 1.64; Si -1.00 -2.06 1.64; Si 1.30 0.00 2.53; Ir -2.81 0.00 0.56; Ir 2.80 0.00 0.69; Ir 0.03 1.71 -2.39; Ir 0.03 -1.71 -2.39; Ir 0.11 3.41 0.13; Ir 0.11 -3.41 0.13", "strain energy of the fixed cell, eV": 0.33}}}, "compared": {"Ir-rich": {"lowest of these sites": {"r²SCAN": "Si site", "PBEsol": "Si site", "RPBE": "Si site", "optB86b-vdW": "Ir site"}, "each route's highest saddle over the guest on its lowest site, eV": {"as an interstitial": {"r²SCAN": 2.94, "PBEsol": 2.77, "RPBE": 2.78, "optB86b-vdW": 2.65}, "by Si vacancies": {"PBEsol": 3.07, "RPBE": 2.63, "optB86b-vdW": 3.07}}, "lowest of these routes": {"r²SCAN": "by Si vacancies", "PBEsol": "as an interstitial", "RPBE": "by Si vacancies", "optB86b-vdW": "as an interstitial"}}, "Si-rich": {"lowest of these sites": {"r²SCAN": "Ir site", "PBEsol": "Ir site", "RPBE": "Ir site", "optB86b-vdW": "Ir site"}, "each route's highest saddle over the guest on its lowest site, eV": {"as an interstitial": {"r²SCAN": 4.22, "PBEsol": 4.17, "RPBE": 4.01, "optB86b-vdW": 3.94}, "by Si vacancies": {"r²SCAN": 7.08, "PBEsol": 7.38, "RPBE": 6.52, "optB86b-vdW": 6.96}}, "lowest of these routes": {"r²SCAN": "as an interstitial", "PBEsol": "as an interstitial", "RPBE": "as an interstitial", "optB86b-vdW": "as an interstitial"}}}, "notes_on_the_results": {"doubts": ["In r²SCAN the guest and a vacancy on the Si sites still attract by 0.24 eV when 4.87 Å apart. If that comes from the cell's size, that site's solution, binding and activation energies are off by up to as much.", "The route by Si vacancies has doubts, which its own record lists."]}, "run_times": ["r²SCAN relaxation of the perfect supercell, in our DFT code (96 atoms): 40 s on 16 vCPUs (AMD EPYC).", "r²SCAN single points at the full cutoff, on the fine mesh with a search for lower electronic states, and on the coarse mesh, in our DFT code, 9 runs (96 to 97 atoms): 29 to 37 s each on one H100.", "single points in PBEsol, RPBE, optB86b-vdW, in our DFT code, 4 runs (96 to 97 atoms): 12 to 31 s each on one H100.", "relaxations of a reference crystal or molecule in each functional, in our DFT code, 8 runs (1 to 8 atoms): 8 to 105 s each on 8 vCPUs (AMD EPYC).", "a search for single sites' forms with the learned potential PET-OMat-S 1.0, which only proposes structures, 2 runs (96 atoms): 50 to 68 s each on 4 vCPUs (AMD EPYC, Intel Xeon).", "r²SCAN relaxations of one site, in our DFT code, 2 runs (96 atoms): 39 to 65 s each on 8 vCPUs (AMD EPYC 9755).", "a search for forms and paths with the learned potential PET-OMat-S 1.0, which only proposes structures (97 atoms): 605 s on 8 vCPUs (AMD EPYC).", "a stretch of the search for the lowest path, which is many r²SCAN relaxations and elastic bands, in our DFT code (97 atoms): 211 s on one H100."]}